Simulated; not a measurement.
{"formula": "KAgUCl6", "space_group": "P-31c", "property": "Bader charges", "method": {"name": "r²SCAN+U (U = 1 eV on uranium), with Bader's analysis of the density", "program": "our DFT code", "known_error": "In our tests on over 100 crystals, our DFT code's and VASP's mean charges of an element differed by 0.01 e in the median, and by about 0.3 e at most, in perchlorates, where our DFT code's match a calculation with all the electrons."}, "notes": ["A Bader charge is not an oxidation state: in a salt it's usually smaller, and in an alloy it also counts how the atoms share the space.", "Our own script averages the atoms' charges, and gives any maximum of the density on a bond between two like atoms of a non-metal or metalloid to those atoms.", "The values leave out spin–orbit coupling.", "The remaining notes are on the crystal's structure and ground state.", "The ground state's moments on uranium are the spins alone, without the orbital moments that spin–orbit coupling brings. The real moments on uranium, and their order, may be quite different, or they may vanish.", "In our tests on UO₂, CeO₂ and CeF₃, the gap in r²SCAN+U was about 1 to 3 eV too narrow (against the measured gaps in Chen and Kaltsoyannis, J. Phys. Chem. C 126, 11426, 2022; Lukens et al., Chemical Science, 2023; and Itoh et al., Journal of Luminescence, 2009).", "With spin–orbit coupling a gap in r²SCAN+U is usually too narrow, so it needn't be nearer the real one than the gap without.", "r²SCAN+U can choose the wrong magnetic order, or give one to a crystal that really has none."], "caution": "The crystal's structure or ground state is in some doubt; see the notes after the results.", "values": {"mean_charges_e": {"K": 0.89, "Ag": 0.64, "U": 2.45, "Cl": -0.66}, "mean_basin_volumes_Å3": {"K": 22.4, "Ag": 19.8, "U": 19.0, "Cl": 34.7}}, "structure": {"cell": {"a": 6.88, "c": 13.974}, "sites": [["K", "2b", 0, 0, 0], ["Ag", "2c", "1/3", "2/3", 0.25], ["U", "2d", "2/3", "1/3", 0.25], ["Cl", "12i", 0.0135, 0.3655, 0.6387]], "relaxed_in": "r²SCAN+U (U = 1 eV on uranium)", "starting_structure": "a calculated one from the Alexandria database"}, "ground_state": {"method": "r²SCAN+U", "program": "our DFT code", "energy_above_hull_meV_per_atom": 2, "magnetic_order": "ferromagnetic", "kind_of_order_is_decided_in_this_method": false}, "notes_on_the_results": {"notes": ["The basins leave out 6% of the cell, where the density is under 0.001 electrons per bohr³.", "The remaining notes are on the crystal's structure and ground state.", "The magnetic order is undecided, since the lowest states are too close to rank with confidence."]}, "run_times": {"this_property": ["Our DFT code, r²SCAN+U single point with Bader charges (18 atoms, 75 k-points, spin-polarised): 28 s on 16 vCPUs (Intel Xeon)."]}}